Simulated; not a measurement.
{"material": "amorphous SiO₂/largely crystalline HfO₂ with an oxide layer of 75% Li and 25% W", "family": "dipole layers between amorphous silica and largely crystalline hafnia", "design": {"dopant": "Li", "codopant": "W", "share": 25}, "added_cations_1e14_per_cm2": {"Li": 5.44, "W": 1.81}, "method": "Learned potentials made this structure. NEP89 quenched the two films, and PET-MAD relaxed them, and then, with every mass set to 25 u, melted the middle of the stack at 5000 K, held it at 3200 K for 4.5 ps, cooled it to 1400 K in 9 ps and then to 100 K, and relaxed it. r²SCAN at 500 eV (PAW, Γ point, dipole correction) then relaxed it for up to 12 steps, towards 0.12 eV/Å. Atoms tagged 0 stayed where the potentials put them, and those tagged 2 moved as one body. The undoped stacks' and crystalline oxides' values were calculated beforehand in the DFT code, with the same PAW files. A threshold shift is the vacuum step of a blank, which is the same stack with a layer of HfO₂, less this stack's.", "check_against_measurements": "This method missed its check: for six elements, differences between mean shifts were 0.32 V off, where 0.25 was allowed and predicting no change gives 0.44. That supports a large change's direction, and not its size. The other quantities are unchecked. No measured shift was compared for Li. No measured shift was compared for W.", "limits": "There is no silicon channel, gate metal or fixed charge, and the layer was put at the interface by hand. The potentials have no explicit long-range electrostatics. PET-MAD's energies favour large dipoles more than r²SCAN's do, so it probably exaggerates differences between layers. The slab's free faces can set its gap. The melt's height is fixed by an assumed volume for each oxide, which the added thickness mostly repeats.", "note": "This is one small glass. Its step scatters from glass to glass by 0.6 to 1.2 V, depending on the layer, so only the mean of many is a prediction. A state's shares are as the DFT code divides it among the atoms, and another division would give other shares.", "zero_of_the_shifts": "The blank only adds HfO₂ to HfO₂, which should shift nothing, yet its vacuum step lies 0.26 ± 0.05 V from that of the stack with no layer, for an unknown cause. So the zero of these shifts is unsure by about that much, and those from the blank were mostly more negative than the measured ones.", "threshold_shift_of_all_cells_V": {"mean": -0.741, "standard_error": 0.079, "cells": 127, "mean_from_the_stack_with_no_layer": -0.474}, "r2SCAN": {"vacuum_step_hafnia_less_silica_eV": -0.898, "slab_gap_eV": 2.516, "highest_filled_state_shares": {"O": 0.94, "Si": 0.0, "Hf": 0.06, "Li": 0.0, "W": 0.0}, "lowest_empty_state_shares": {"O": 0.39, "Si": 0.02, "Hf": 0.02, "Li": 0.01, "W": 0.56}, "threshold_shift_V": -0.07, "largest_force_left_eV_per_angstrom": 0.099, "dopants": {"Li": {"effective_coordination_number": 3.22, "oxygen_bond_angstrom": 1.9, "share_of_its_oxygens_on_Si": 0.64, "share_of_its_oxygens_on_Hf": 0.29}, "W": {"effective_coordination_number": 4.39, "oxygen_bond_angstrom": 1.826, "share_of_its_oxygens_on_Si": 0.3, "share_of_its_oxygens_on_Hf": 0.6}}, "Si_O_Si_bridges": 41, "oxygens_on_one_Si": 14, "O_O_bonds": 0}, "structure_from_the_learned_potentials": {"cell_angstrom": [10.5, 10.5, 28.0], "elements": "O O O Si O O Si O O Si Si Si O O Si Si O Si O Si O Si Si Si O O Si O Si O O O Si Si O O Si O O Si O O Si O O O O O O O O O O Si O Si Si O O Si O O O O O O O O Si O O O O Hf Hf O O O O O O O O Hf Hf O O Hf O O O Hf O O O O Hf Hf O O O O Hf O Hf O O O Hf O Hf Hf O O O O O Hf Hf Hf O O O Hf Hf O O Hf O Hf O O O Hf O Hf O O O O Hf O Hf O O Li W O Li O O Li O Li O W O Li O Li O", "tags": "01101111001111000100001000001101110101111011110100001100111001111000101021211221222121121211111111222211122221221211122112212211122222112112221111111111111111111", "positions_angstrom": [[9.99, 1.163, 5.205], [7.064, 0.464, 11.072], [5.675, 0.794, 13.312], [6.334, 0.602, 6.995], [10.463, 8.124, 9.169], [2.641, 8.089, 13.76], [8.79, 3.682, 16.081], [8.495, 7.98, 14.299], [8.33, 4.993, 7.697], [7.31, 4.896, 8.961], [0.166, 1.606, 9.086], [3.678, 7.617, 9.112], [8.066, 8.91, 10.018], [0.566, 2.993, 9.906], [10.016, 8.405, 7.585], [2.273, 7.023, 6.815], [2.165, 5.665, 5.917], [7.827, 7.414, 10.55], [5.89, 4.426, 8.281], [10.462, 2.546, 5.994], [2.137, 4.033, 7.986], [7.879, 7.685, 5.771], [3.771, 5.417, 11.199], [8.198, 4.75, 6.08], [9.816, 9.944, 7.085], [5.176, 10.099, 6.443], [4.969, 8.501, 6.665], [7.59, 0.715, 5.976], [6.382, 3.733, 11.556], [7.13, 6.442, 9.486], [8.616, 7.689, 7.209], [5.208, 4.903, 11.72], [2.579, 8.905, 15.193], [0.171, 6.949, 10.332], [2.608, 6.528, 8.34], [7.454, 4.021, 10.32], [9.007, 10.452, 5.76], [2.856, 5.895, 12.448], [2.902, 4.321, 10.403], [7.863, 0.017, 9.738], [3.832, 4.357, 14.457], [3.49, 7.952, 6.22], [5.147, 9.999, 14.153], [1.104, 7.566, 11.538], [9.213, 0.911, 9.578], [9.225, 6.746, 10.998], [8.546, 9.016, 5.008], [5.206, 8.747, 13.068], [6.987, 0.029, 8.36], [0.841, 7.789, 6.864], [8.214, 6.169, 5.238], [1.482, 3.083, 5.633], [7.04, 7.391, 12.0], [5.58, 0.912, 11.6], [6.249, 7.796, 5.927], [5.566, 3.624, 6.882], [1.557, 4.203, 9.487], [6.359, 9.302, 15.072], [1.331, 0.571, 9.276], [2.477, 4.132, 6.401], [10.492, 2.224, 7.577], [5.473, 2.454, 11.157], [0.642, 6.483, 13.97], [2.902, 8.842, 9.716], [4.224, 6.734, 10.357], [5.664, 2.043, 7.195], [4.088, 3.887, 6.254], [4.992, 8.235, 8.254], [1.777, 6.983, 12.947], [6.736, 4.058, 5.834], [0.668, 5.556, 9.745], [9.41, 3.754, 5.65], [3.6, 0.411, 20.978], [9.128, 0.425, 18.893], [2.188, 5.667, 21.463], [5.284, 7.407, 17.34], [2.384, 8.994, 19.255], [8.809, 2.169, 22.943], [8.81, 9.165, 22.944], [2.561, 5.764, 19.297], [1.073, 0.418, 21.178], [6.324, 3.919, 21.178], [0.751, 9.168, 22.99], [6.381, 5.762, 17.771], [10.104, 0.417, 22.57], [4.942, 4.412, 17.102], [10.48, 7.517, 17.064], [2.189, 9.167, 21.464], [4.995, 2.288, 18.741], [8.81, 5.669, 22.945], [7.834, 7.308, 17.288], [9.187, 3.916, 18.945], [8.136, 2.321, 15.537], [7.816, 0.26, 17.296], [7.697, 5.655, 19.348], [7.71, 2.103, 19.196], [3.739, 7.448, 18.808], [6.526, 1.914, 17.407], [8.852, 7.412, 20.986], [3.559, 9.165, 22.936], [8.852, 0.413, 20.987], [0.75, 2.168, 22.991], [1.129, 9.287, 17.53], [2.823, 8.21, 16.693], [9.799, 6.849, 15.341], [6.325, 0.42, 21.178], [3.599, 3.915, 20.98], [1.071, 3.917, 21.175], [4.852, 7.417, 22.565], [2.454, 0.448, 17.561], [7.44, 9.168, 21.471], [2.187, 2.168, 21.463], [10.19, 9.142, 19.023], [5.998, 2.168, 22.991], [5.064, 5.744, 19.258], [2.399, 2.195, 15.557], [10.449, 0.523, 17.259], [4.852, 0.416, 22.564], [10.104, 3.917, 22.569], [1.28, 2.146, 17.634], [5.339, 0.254, 17.345], [1.074, 7.417, 21.177], [6.325, 7.419, 21.18], [3.774, 4.121, 18.917], [4.852, 3.917, 22.564], [5.999, 5.667, 22.992], [10.132, 3.406, 16.96], [6.441, 9.078, 17.715], [8.978, 5.066, 15.285], [7.439, 2.169, 21.47], [3.557, 2.166, 22.934], [3.559, 5.669, 22.935], [0.752, 5.666, 22.99], [10.104, 7.417, 22.569], [5.322, 2.304, 15.69], [9.213, 7.299, 18.84], [3.601, 7.413, 20.978], [2.497, 2.26, 19.337], [10.191, 5.569, 18.934], [8.849, 3.916, 20.987], [7.439, 5.668, 21.472], [5.999, 9.17, 22.991], [3.936, 0.465, 18.878], [10.323, 2.194, 19.171], [7.671, 9.142, 19.32], [3.135, 0.262, 9.693], [6.753, 7.817, 13.768], [4.356, 0.093, 11.094], [5.533, 4.776, 13.681], [1.072, 9.413, 15.413], [6.182, 6.393, 14.532], [9.12, 0.687, 15.904], [4.956, 9.134, 19.157], [6.773, 2.282, 14.182], [2.555, 3.836, 17.298], [3.774, 3.305, 15.819], [3.747, 10.047, 14.91], [3.943, 8.872, 11.436], [7.694, 4.032, 17.325], [1.212, 9.424, 9.92], [6.963, 3.654, 13.016]]}, "structure_after_r2SCAN": {"cell_angstrom": [10.5, 10.5, 28.0], "elements": "O O O Si O O Si O O Si Si Si O O Si Si O Si O Si O Si Si Si O O Si O Si O O O Si Si O O Si O O Si O O Si O O O O O O O O O O Si O Si Si O O Si O O O O O O O O Si O O O O Hf Hf O O O O O O O O Hf Hf O O Hf O O O Hf O O O O Hf Hf O O O O Hf O Hf O O O Hf O Hf Hf O O O O O Hf Hf Hf O O O Hf Hf O O Hf O Hf O O O Hf O Hf O O O O Hf O Hf O O Li W O Li O O Li O Li O W O Li O Li O", "tags": "01101111001111000100001000001101110101111011110100001100111001111000101021211221222121121211111111222211122221221211122112212211122222112112221111111111111111111", "positions_angstrom": [[9.99, 1.163, 5.205], [7.075, 0.483, 11.035], [5.729, 0.915, 13.218], [6.334, 0.602, 6.995], [10.463, 8.126, 9.155], [2.742, 8.176, 13.568], [8.893, 3.851, 15.819], [8.592, 8.218, 14.092], [8.33, 4.993, 7.697], [7.31, 4.896, 8.961], [0.174, 1.603, 9.081], [3.673, 7.628, 9.107], [8.086, 8.916, 10.003], [0.59, 2.981, 9.906], [10.016, 8.405, 7.585], [2.273, 7.023, 6.815], [2.165, 5.665, 5.917], [7.831, 7.41, 10.499], [5.89, 4.426, 8.281], [10.462, 2.546, 5.994], [2.137, 4.033, 7.986], [7.879, 7.685, 5.771], [3.775, 5.422, 11.172], [8.198, 4.75, 6.08], [9.816, 9.944, 7.085], [5.176, 10.099, 6.443], [4.969, 8.501, 6.665], [7.59, 0.715, 5.976], [6.416, 3.796, 11.518], [7.106, 6.452, 9.446], [8.616, 7.689, 7.209], [5.232, 4.95, 11.676], [2.668, 9.0, 14.996], [0.173, 6.947, 10.303], [2.608, 6.528, 8.34], [7.518, 4.043, 10.305], [9.007, 10.452, 5.76], [2.787, 5.907, 12.359], [2.944, 4.289, 10.384], [7.878, 0.019, 9.719], [3.953, 4.546, 14.215], [3.49, 7.952, 6.22], [5.229, 10.114, 14.044], [1.078, 7.634, 11.481], [9.218, 0.922, 9.568], [9.218, 6.712, 10.929], [8.546, 9.016, 5.008], [5.313, 8.861, 12.964], [6.987, 0.029, 8.36], [0.841, 7.789, 6.864], [8.214, 6.169, 5.238], [1.482, 3.083, 5.633], [7.045, 7.379, 11.945], [5.6, 0.985, 11.522], [6.249, 7.796, 5.927], [5.566, 3.624, 6.882], [1.583, 4.192, 9.494], [6.436, 9.433, 14.975], [1.32, 0.547, 9.267], [2.477, 4.132, 6.401], [10.492, 2.224, 7.577], [5.528, 2.523, 11.08], [0.682, 6.65, 13.94], [2.911, 8.863, 9.708], [4.221, 6.743, 10.339], [5.664, 2.043, 7.195], [4.088, 3.887, 6.254], [4.992, 8.235, 8.254], [1.792, 7.058, 12.866], [6.736, 4.058, 5.834], [0.705, 5.55, 9.759], [9.41, 3.754, 5.65], [3.734, 0.608, 20.706], [9.267, 0.628, 18.63], [2.321, 5.865, 21.19], [5.446, 7.609, 17.085], [2.526, 9.205, 19.002], [8.942, 2.366, 22.67], [8.944, 9.362, 22.671], [2.699, 5.964, 19.025], [1.206, 0.615, 20.905], [6.457, 4.116, 20.906], [0.884, 9.366, 22.717], [6.509, 5.946, 17.468], [10.238, 0.614, 22.298], [5.056, 4.622, 16.819], [10.646, 7.692, 16.904], [2.322, 9.365, 21.191], [5.117, 2.502, 18.466], [8.943, 5.866, 22.673], [8.055, 7.449, 16.919], [9.315, 4.115, 18.681], [8.246, 2.471, 15.318], [7.953, 0.444, 17.04], [7.824, 5.876, 19.056], [7.837, 2.293, 18.943], [3.875, 7.643, 18.534], [6.672, 2.106, 17.163], [8.986, 7.609, 20.713], [3.692, 9.363, 22.664], [8.986, 0.61, 20.714], [0.884, 2.366, 22.718], [1.252, 9.478, 17.314], [2.94, 8.323, 16.491], [9.789, 7.046, 15.261], [6.458, 0.617, 20.905], [3.733, 4.112, 20.707], [1.205, 4.115, 20.902], [4.986, 7.615, 22.292], [2.586, 0.639, 17.293], [7.574, 9.366, 21.198], [2.32, 2.366, 21.19], [10.323, 9.359, 18.8], [6.132, 2.365, 22.719], [5.208, 5.93, 18.97], [2.519, 2.378, 15.293], [10.581, 0.712, 17.001], [4.985, 0.614, 22.291], [10.238, 4.114, 22.296], [1.406, 2.336, 17.365], [5.474, 0.46, 17.103], [1.207, 7.614, 20.904], [6.459, 7.616, 20.907], [3.907, 4.326, 18.65], [4.986, 4.115, 22.291], [6.132, 5.864, 22.719], [10.252, 3.596, 16.68], [6.564, 9.29, 17.444], [9.028, 5.245, 15.043], [7.572, 2.366, 21.197], [3.691, 2.363, 22.661], [3.693, 5.866, 22.662], [0.886, 5.864, 22.717], [10.238, 7.614, 22.296], [5.441, 2.493, 15.462], [9.346, 7.494, 18.597], [3.735, 7.611, 20.706], [2.623, 2.451, 19.066], [10.323, 5.756, 18.706], [8.983, 4.113, 20.714], [7.573, 5.866, 21.199], [6.132, 9.367, 22.718], [4.056, 0.666, 18.614], [10.45, 2.394, 18.905], [7.805, 9.286, 19.035], [3.126, 0.26, 9.639], [6.847, 7.93, 13.681], [4.356, 0.183, 11.034], [5.713, 4.954, 13.616], [1.178, 9.543, 15.202], [6.332, 6.528, 14.54], [9.252, 0.858, 15.639], [5.083, 9.335, 18.883], [6.839, 2.366, 14.047], [2.68, 4.02, 17.034], [3.892, 3.485, 15.566], [3.809, 10.163, 14.742], [3.937, 8.966, 11.429], [7.807, 4.199, 17.073], [1.208, 9.412, 9.981], [7.034, 3.767, 12.959]]}, "run_times": ["melt and quench of 2 cells with the learned potential PET-MAD, 64 runs (161 atoms): 2,930 to 5,419 s each on 4 vCPUs (AMD EPYC, Intel Xeon).", "r²SCAN relaxation, 127 runs (161 atoms): 95 to 744 s each on 16 vCPUs (AMD EPYC, Intel Xeon).", "HSE06 single point, 4 runs (161 atoms): 447 to 603 s each on 16 vCPUs (AMD EPYC, Intel Xeon)."]}